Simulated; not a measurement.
{"formula": "ScNbFe2", "space_group": "P4/mmm", "property": "magnetic ground state among collinear orders", "method": {"name": "r²SCAN", "program": "dft", "known_error": "On metals of V to Ni other than oxides and halides in our tests, it told rightly whether a magnet has a net moment or is an antiferromagnet in 82 of 96, made strong magnets' net moments 14% too large on average, and gave moments to 13 of 22 that have no magnetic order. Its competing phases and elements may have used any of our builds. Put on one zero, their energies agreed within 0.13 meV per atom in nine of ten, but about one magnetic run in fifty ended in another state."}, "notes": ["The moments are spins alone, and a site's is that within a sphere whose radius is about 0.4 of its atom's shortest bond.", "r²SCAN puts the magnetic metals Cr, Fe and Co too low in energy beside many of their compounds, so one that has been made can seem unstable, most of all where that element is among its competing phases.", "Plain r²SCAN's moments in the antiferromagnetic metals that we tested were about right where the measured ones are large, but 1 to 2 μB too high where those are about 2 μB or less. Plain r²SCAN also gives moments, small or large, to many metals that have no magnetic order."], "caution": "Some of these results are doubtful; see the notes after them.", "structure": {"cell": {"a": 3.098, "c": 6.208}, "sites": [["Sc", "1a", 0, 0, 0], ["Nb", "1b", 0, 0, 0.5], ["Fe", "2h", 0.5, 0.5, 0.2717]], "relaxed_in": "r²SCAN", "starting_structure": "a calculated one from the Alexandria database"}, "values": {"magnetic_order": "antiferromagnetic", "kind_of_order_is_decided_in_this_method": true, "net_moment_μB_per_formula_unit": 0.0, "site_moments_μB": {"Fe": [1.36, -1.36]}, "list_of_orders": [{"order": "the ground state's order (spins opposed in all of the Fe–Fe pairs at 2.87 Å, none at 3.06 Å and all at 3.38 Å)", "energy_meV_per_magnetic_atom": -45}, {"order": "spins opposed in none of the Fe–Fe pairs at 2.87 Å, half at 3.06 Å and none at 3.38 Å", "energy_meV_per_magnetic_atom": -44}, {"order": "spins opposed in all of the Fe–Fe pairs at 2.87 Å, none at 3.06 Å and none at 3.38 Å", "energy_meV_per_magnetic_atom": -29}, {"order": "spins opposed in all of the Fe–Nb pairs at 2.60 Å, none of the Fe–Fe pairs at 2.87 Å, none at 3.06 Å and all at 3.38 Å (0.3 μB on Nb and 0.9 μB on Fe)", "energy_meV_per_magnetic_atom": -2.7}, {"order": "Fe opposed to Nb (spins opposed in all of the Fe–Nb pairs at 2.60 Å, none of the Fe–Fe pairs at 2.87 Å, none at 3.06 Å and none at 3.38 Å) (0.4 μB on Nb and 0.8 μB on Fe)", "energy_meV_per_magnetic_atom": 0}]}, "ground_state": {"method": "r²SCAN", "program": "dft", "energy_above_hull_meV_per_atom": 160}, "notes_on_the_results": {"notes": ["By their coarse meshes of k-points, the list's energies can be several meV off.", "Spins are opposed in all of the Fe–Fe pairs at 2.83 Å and in none at 3.10 Å. The spins form alternating (001) layers, 2.8 to 3.4 Å apart.", "This is the lowest state found from 21 collinear starts. The list's distances and energies, per Fe, are from rougher runs with fewer k-points, on the structure to which parallel spins first relaxed. With the two compared states relaxed and with the full k-points, this state lies 40 meV per Fe below the state whose large Fe spins are parallel. The list leaves out further states, from −27 up.", "Parallel spins gain 15.2 meV per Fe when they are relaxed from the opposed order's symmetrised structure and larger moments. That shifts atoms by up to 0.04 Å, and the gain includes any tilts or other moves that come with it. The comparison of the orders is with that state."]}}